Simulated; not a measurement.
{"formula": "ZrTiAs", "space_group": "I4/mmm", "property": "phonon-limited electrical resistivity", "method": {"name": "Harmonic phonons and their coupling to the electrons by linear response in r²SCAN, without spin–orbit coupling, and then the Boltzmann equation, whose result our own script scales to the converged plasma energy", "program": "dft", "known_error": "In our tests it gave 0.35 to 1.6 times the measured resistivities of 37 compounds, and typically 0.85 times."}, "notes": ["The mesh of phonons stands for a supercell 11 Å wide. The electrons' smearing of 0.4 eV, with which the phonons were calculated, can hide a weak charge-density wave. For the sums over the Fermi surface, the phonons and their coupling were interpolated onto a much denser mesh.", "The resistivity that is given without an axis is the inverse of the conductivity's mean over directions, the mean free path is a mean too, and the plasma energy a root mean square.", "In our tests on 20 superconductors, λ in r²SCAN was typically 1.5 times the value inferred from experiment."], "caution": "Some of these results are doubtful; see the notes after them.", "structure": {"cell": {"a": 3.778, "c": 14.875}, "sites": [["Zr", "4e", 0, 0, 0.1791], ["Ti", "4c", 0, 0.5, 0], ["As", "4e", 0, 0, 0.3709]], "relaxed_in": "r²SCAN", "starting_structure": "a measured one from the Crystallography Open Database"}, "values": {"resistivity_300K_microohm_cm": 20, "resistivity_by_axis_300K_microohm_cm": {"a": 15, "c": 59}, "resistivity_rise_300K_percent_per_K": 0.39, "resistivity_77K_microohm_cm": 2.2, "resistivity_of_8nm_wire_along_best_of_three_axes_300K_microohm_cm": 32, "current_weighted_mean_free_path_300K_nm": 9.4, "drude_lifetime_300K_fs": 19, "electronic_thermal_conductivity_by_wiedemann_franz_300K_W_per_m_K": 36, "plasma_energy_eV": 3.6, "plasma_energy_by_axis_eV": {"a": 4.1, "c": 2.0}, "root_mean_square_fermi_speed_1e6_m_per_s": 0.45, "states_of_both_spins_at_fermi_level_per_eV_per_atom": 0.43, "electron_phonon_coupling_lambda": 0.21, "transport_electron_phonon_coupling": 0.23, "phonon_energy_below_which_half_of_the_transport_coupling_lies_meV": 25, "phonon_energy_below_which_half_of_the_resistivity_at_77K_lies_meV": 19}, "ground_state": {"method": "r²SCAN", "program": "dft", "energy_above_hull_meV_per_atom": 0, "magnetic_order": "none"}, "notes_on_the_results": {"notes": ["The density of states is averaged over much less than 0.1 eV, and a mean over that range differs from it.", "In μΩ cm, the resistivity is 1207 times the transport coupling, λ_tr, over the square of the plasma energy in eV, times 0.92 for how fully 300 K excites the phonons, and times 0.99 for the rest: the current favours the states that scatter least, and the bands change within kT of the Fermi level. The rise with temperature and the value at 77 K are by Ziman's formula, which at 77 K lay 10 to 80% above the full Boltzmann equation in our tests.", "The wire is a square one along a, the best of three directions at right angles, whose walls scatter every electron diffusely. Wires in other directions may differ: in our two tests on cubic metals, they gave up to 7% more in NiAl, and about twice as much in ReO₃.", "The mean free path isn't scaled to the converged plasma energy, and its convergence with the mesh for the Fermi surface wasn't checked. With an eighth of the points on the mesh for the Fermi surface, the resistivity comes out 3% lower, and changes by up to 3% along single directions, and the wire's differs by 2%. The full mesh's density of states is within 3% of the converged one. The phonons' own mesh wasn't refined. The phonons were calculated directly at none of the wavevectors that would double the primitive cell, so an instability there could be missed."]}, "run_times": {"this_property": ["r²SCAN single point, 2 runs (6 atoms): 6 s (100 k-points) and 12 s (800 k-points) on 4 vCPUs (AMD EPYC).", "r²SCAN relaxation (6 atoms, 400 k-points, 2 steps): 10 s on 4 vCPUs (AMD EPYC).", "r²SCAN DFPT electron–phonon coupling with its ground state, Boltzmann resistivity and Eliashberg equations (6 atoms, 9×9×9 k-mesh, 3×3×3 q-mesh, 22×22×22 fine k- and q-mesh): 2.4 h on 60 vCPUs (Intel Xeon).", "Together these used 145 vCPU-hours."]}}